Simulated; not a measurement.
{"formula": "Tl2CuCrS4", "space_group": "Fddd", "property": "magnetic ground state among collinear orders", "method": {"name": "r²SCAN", "program": "dft", "known_error": "On metals of V to Ni other than oxides and halides in our tests, it told rightly whether a magnet has a net moment or is an antiferromagnet in 82 of 96, made strong magnets' net moments 14% too large on average, and gave moments to 13 of 22 that have no magnetic order. Its competing phases and elements may have used any of our builds. Put on one zero, their energies agreed within 0.13 meV per atom in nine of ten, but about one magnetic run in fifty ended in another state."}, "notes": ["The moments are spins alone, and a site's is that within a sphere whose radius is about 0.4 of its atom's shortest bond.", "The values with spin–orbit coupling rest on a further run, with no atom moved and the spins started along c. All the others leave it out.", "The polarisation is averaged over about 0.1 eV.", "Without a U, r²SCAN can turn an insulating sulfide or selenide with moments into a metal, as r²SCAN did GaV₄S₈ in our tests, though most such metals had no gap in HSE06 either.", "r²SCAN can give a metal moments that are too large, or that the real one lacks, and can choose the wrong order."], "caution": "Some of these results are doubtful; see the notes after them.", "structure": {"origin_choice": 2, "cell": {"a": 5.41, "b": 13.218, "c": 21.678}, "sites": [["Tl", "16g", 0.125, 0.125, 0.4453], ["Cu", "8a", 0.125, 0.125, 0.125], ["Cr", "8b", 0.125, 0.125, 0.625], ["S", "32h", 0.1018, 0.281, 0.9318]], "relaxed_in": "r²SCAN", "starting_structure": "a calculated one from the Alexandria database"}, "values": {"magnetic_order": "ferromagnetic", "kind_of_order_is_decided_in_this_method": false, "net_moment_μB_per_formula_unit": 1.0, "magnetisation_T": 0.06, "site_moments_μB": {"Cu": -0.07, "Cr": 1.24, "S": -0.06}, "spin_polarisation_at_fermi_level_percent": 100, "whole_band_gap_of_the_insulating_spin_eV": 1.73, "with_spin_orbit": {"sizes_of_spin_moments_μB": {"Cr": 1.24}, "net_spin_moment_μB_per_formula_unit": 1.0}, "without_it_on_the_same_k_points": {"sizes_of_spin_moments_μB": {"Cr": 1.24}, "net_spin_moment_μB_per_formula_unit": 1.0}, "list_of_orders": [{"order": "parallel spins", "energy_meV_per_magnetic_atom": 0}, {"order": "spins opposed in none of the Cr–Cr pairs at 5.41 Å, 1/4 at 6.49 Å and half at 7.14 Å", "energy_meV_per_magnetic_atom": 10.0}, {"order": "spins opposed in none of the Cr–Cr pairs at 5.41 Å, half at 6.49 Å and none at 7.14 Å", "energy_meV_per_magnetic_atom": 21}, {"order": "spins opposed in none of the Cr–Cr pairs at 5.41 Å, half at 6.49 Å and all at 7.14 Å", "energy_meV_per_magnetic_atom": 23}, {"order": "spins opposed in all of the Cr–Cr pairs at 5.41 Å, 1/4 at 6.49 Å and half at 7.14 Å", "energy_meV_per_magnetic_atom": 63}]}, "ground_state": {"method": "r²SCAN", "program": "dft", "energy_above_hull_meV_per_atom": 57}, "notes_on_the_results": {"notes": ["By their coarse meshes of k-points, the list's energies can be several meV off.", "The magnetic order is undecided, since the lowest states are too close to rank with confidence. One of them has opposed spins and no net moment, and the values are for another.", "This is the lowest state found from 13 collinear starts. The list's distances and energies, per Cr, are from rougher runs with fewer k-points, on the structure relaxed from parallel spins. With the two compared states relaxed and with the full k-points, the best other state lies 1.8 meV per Cr higher. The best other state turns over less often than the simplest orders do, as with two layers up and two down, or unevenly, as with one spin in four. Against parallel spins, the lowest of the simplest lies at +19.5 meV per Cr with the full k-points. The list leaves out further states, from +66 up.", "The best other state, which lay at +10.0 meV per Cr in the rougher runs, has relaxed into a structure that differs from the ground state's by a strain of up to 5.6% and shifts of up to 0.28 Å. A start with parallel spins that is relaxed from there reaches no clearly lower form.", "It is a half-metal, with its gap in the minority spin."]}}